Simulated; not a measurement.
{"formula": "Ba3SrTa2O9", "space_group": "P6_3/mmc", "property": "elastic stiffness", "method": {"name": "r²SCAN, from the stresses under small strains with the atoms relaxed, at 0 K", "program": "dft", "known_error": "In our tests of r²SCAN on semiconductors and insulators without moments, the bulk modulus was typically 6% from the measured one (167 crystals), and the shear modulus 4%, mostly too high (57)."}, "notes": ["The values leave out spin–orbit coupling.", "The remaining notes are on the crystal's structure and ground state.", "A real form can lie above another if it is made at high pressure or temperature. DFT can also misrank two forms, as r²SCAN puts rutile above anatase, and hcp Co above bcc.", "In a wide-gap oxide of Ti, V, Nb, Ta, Mo or W, the gap in r²SCAN is typically 0 to 15% below the measured edge of absorption, by our tests."], "caution": "Some of these results are doubtful; see the notes after them.", "values": {"bulk_modulus_GPa": null, "shear_modulus_GPa": null, "young_modulus_GPa": null, "poisson_ratio": null, "elastically_stable": null, "elastic_constants_GPa": null, "density_g_per_cm3": 6.7}, "structure": {"cell": {"a": 6.025, "c": 15.852}, "sites": [["Ba", "2b", 0, 0, 0.25], ["Ba", "4f", "1/3", "2/3", 0.1237], ["Sr", "2a", 0, 0, 0], ["Ta", "4f", "1/3", "2/3", 0.6564], ["O", "6h", 0.5178, 0.0356, 0.25], ["O", "12k", 0.1731, 0.3462, 0.6021]], "relaxed_in": "r²SCAN", "starting_structure": "a calculated one from the Materials Project"}, "ground_state": {"method": "r²SCAN", "program": "dft", "energy_above_hull_meV_per_atom": 15, "magnetic_order": "none"}, "notes_on_the_results": {"notes": ["A strain of about 1% moves atoms by up to 0.64 Å, and that cell ends about 4 meV per atom below the relaxed crystal. So the crystal is unstable, or only a small barrier keeps it from a lower structure, and there are no reliable elastic constants. Atoms of the site O2, counting that element's sites in the structure's order, move furthest, one of them roughly along [1−11], under the strain ε₁ = +0.3%, ε₂ = +0.8%, ε₄ = +0.8%, ε₅ = −1.3%, ε₆ = +0.9% (x along a and y in the plane of a and b).", "A linear fit to the stresses all the same gives, in GPa, C₁₁ = 162, C₁₂ = 59.8, C₁₃ = 56.7, C₃₃ = 130, C₄₄ = 53.9 (atoms relaxed under strains of about 1%, x along a and y in the plane of a and b). Hill's mean of those gives a bulk modulus of 88.4 GPa and a shear modulus of 50.2 GPa. These numbers may be far off, and don't count as results.", "That fit includes the lower structure's stress, so its numbers aren't this crystal's.", "The remaining notes are on the crystal's structure and ground state.", "The crystal lies 15 meV per atom above another structure of this formula, a measured one (COD 2020162) in space group P6_3/m."]}, "run_times": {"this_property": ["r²SCAN relaxation in a fixed cell for the elastic constants, 3 runs (30 atoms, 50 k-points): from 62 s to 1.7 min (both of those: 5 steps) on 4 vCPUs, summing to 4.2 min.", "r²SCAN relaxation in a fixed cell for the elastic constants (30 atoms, 50 k-points, 11 steps): 5 s on one H100 GPU.", "Together these used 17 vCPU-minutes and 5 s of an H100."]}}